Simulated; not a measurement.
{"formula": "Rb2Zn(CO3)2", "space_group": "C2/m", "property": "refractive index and optical absorption", "method": {"name": "r²SCAN by independent particles, moved to HSE06's gap, without excitons, local fields, phonons or spin–orbit coupling", "program": "dft", "known_error": "In our tests on 54 crystals with direct gaps over 1.2 eV, it missed the refractive index measured below the gap by 3% on average, while Abbe numbers were about a quarter too high, and absorption near the edge was often only half the measured."}, "notes": ["Local fields, which are strong in a molecule or a molecular ion, would lower the index most along its bonds, and can halve the birefringence, though they hardly changed a carbonate's.", "The remaining notes are on the crystal's structure and ground state.", "The gap in r²SCAN is typically 20 to 30% too narrow, by our tests."], "caution": "Some of these results are doubtful; see the notes after them.", "structure": {"cell": {"a": 11.468, "b": 4.982, "c": 6.602, "beta": 116.24}, "sites": [["Rb", "4i", 0.1882, 0, 0.6816], ["Zn", "2a", 0, 0, 0], ["C", "4i", 0.4879, 0, 0.2089], ["O", "4i", 0.368, 0, 0.1515], ["O", "8j", 0.0538, 0.2762, 0.2425]], "relaxed_in": "r²SCAN", "starting_structure": "a calculated one from the Alexandria database"}, "values": {"refractive_index_at_long_wavelengths": 1.57, "electronic_permittivity": 2.47, "refractive_index_at_589_nm": 1.58, "refractive_index_at_589_nm_by_polarisation": {"at 8° from c": 1.5, "nearly perpendicular to the bc plane": 1.62, "along b": 1.63}, "birefringence_at_long_wavelengths": 0.125, "birefringence_at_589_nm": 0.132, "abbe_number": 61, "onset_of_direct_absorption_at_1_per_μm_eV": 5.49, "onset_above_band_gap_eV": 0.66, "onset_of_direct_absorption_at_10_per_μm_eV": 6.97, "direct_absorption_at_589_nm_per_μm": 0, "efficiency_of_an_ideal_solar_cell_0.5_μm_thick_by_direct_absorption_percent": 0.0}, "ground_state": {"method": "r²SCAN", "program": "dft", "energy_above_hull_meV_per_atom": 37, "magnetic_order": "none"}, "notes_on_the_results": {"notes": ["Every transition is moved up by 1.36 eV, which makes the least direct gap 4.95 eV, as in HSE06. The band gap in HSE06 is 4.82 eV, and without phonons nothing is absorbed between the two.", "The transition across r²SCAN's least direct gap, at Γ, is forbidden or nearly so: its Kane energy 2|p|²/m is under 0.01 eV. The first transition at that point whose mean Kane energy is 1 eV or more lies 2.42 eV higher.", "Direct absorption that is under 1 per μm, but can still matter in a thick piece, begins at the least direct gap of 4.95 eV.", "Some polarisation reaches 1 per μm at 5.45 eV, but from 5.61 to 6.03 eV none does, and only at 6.69 eV do they all. The first polarisation lies along b and the last at 14° from c, 90° apart. In between, the strongest absorption falls back to 0.62 per μm, at 5.66 eV.", "Up to 12 eV, the mean ε₂, smoothed by 0.1 eV, has peaks of 2.4 at 8.6 eV and 3.5 at 9.5 eV.", "A weaker band lies below the main absorption, and the onset at 1 per μm may be either's.", "The onsets share the error of HSE06's gap. In our tests on crystals other than halides to which it gave 4 to 6 eV, HSE06 missed 14 measured band gaps by 0.4 eV on average, nearly always too narrow, and 28 edges of absorption by as much, either way."]}, "run_times": {"this_property": ["HSE06 single point with band energies (11 atoms, 36 k-points, bands at 2 k-points): 10 s on 16 vCPUs (Intel Xeon).", "r²SCAN single point with independent-particle optics (11 atoms, 120 k-points, 60-point k-mesh for the optics, 73 bands, k·p interpolation between the k-points): 30 s on 4 vCPUs (Intel Xeon).", "r²SCAN single point with independent-particle optics (11 atoms, 120 k-points, 1 k-point for the optics, 21 empty bands): 11 s on 4 vCPUs (Intel Xeon).", "Together these used 5.4 vCPU-minutes."]}}